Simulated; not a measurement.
{"material": "AlN with Mg on 8.33% of the cation sites and Zr on 8.33% of the cation sites, as a (0001) film at -2% biaxial strain", "series": ["AlN with 4 Mg on cation sites and 4 X on cation sites, in a cell of 48 formula units, as a film at -2% strain: the element X changes", "AlN with 4 Mg on cation sites and 4 Zr on cation sites, in a cell of 48 formula units, as a film: the strain changes", "AlN with 4 X on cation sites and 4 Zr on cation sites, in a cell of 48 formula units, as a film at -2% strain: the element X changes", "AlN with n Mg on cation sites and n Zr on cation sites, in a cell of 48 formula units, as a film at -2% strain: the number n changes"], "method": "Plane-wave PAW DFT in our DFT code, with static nuclei, in a neutral periodic cell of 48 formula units, Al40Mg4Zr4N48. Structures were searched with the learned potential PET-MAD, which also proposed the steps, and relaxed on r²SCAN+rVV10's forces at the k-point (¼, ¼, ¼). Values in r²SCAN, PBEsol and LDA are each relaxed again in that functional, on its own lattice, and HSE06's are single points on the r²SCAN+rVV10 structures. Energies, gaps and charges are taken on four k-points that include Γ, after a search for lower electronic states, which also tries spin in the main method, and in the others if the gap is narrow. A gap is between the last filled and the first empty level there, a defect's included. The smooth cutoff is centred at 570 eV, or 510 eV in HSE06. The film is a bulk cell with no surfaces, whose plane is held at this strain from the same composition's stress-free wurtzite phase (positive is tensile). Its height is free. The cations are in one fixed quasi-random arrangement. Coordinations are Hoppe's effective ones, with their weighted bond lengths. The layered structure is the wurtzite's own cell, relaxed with each column's mean buckling held at zero, so it needn't be a minimum. Two cells' levels are lined up by the mean electrostatic potential at their N atoms. There is no vibrational, surface or interface energy.", "known_errors": ["The checks against measurements give mean differences, for r²SCAN+rVV10 unless another method is named. Our marks were set beforehand. A value's is in brackets, and changes between compositions or stresses have to be within 50% of their size, with 80% going the right way.", "The lattice constant a, against AlScN and GaScN films: 0.8% off on 13 values (mark 1%); the changes are 31% off; 9 of 9 go the right way. This met our marks.", "The ratio c/a, against AlScN, AlBN, GaScN and ZnMgO films: 0.9% off on 20 values (mark 1.5%); the changes are 33% off; 12 of 12 go the right way. This met our marks.", "The HSE06 gap, against AlScN, AlBN, AlYN and ZnMgO films: 12% off on 13 values (mark 10%); the changes are 39% off; 7 of 8 go the right way. This missed our marks.", "The dopant's share past which rock salt is lower than wurtzite, against where it first appears in films: 33% off on 4 values (mark 25%). This missed our marks. It's 49% against 35 to 40% in AlScN, 37% against 58% in ZnMgO, and 19% against 30% in AlCrN.", "Other dopants weren't checked, nor the effects of vacancies or strain.", "VASP's r²SCAN+rVV10 differs by 1% on 7 energies (of 339 meV per formula unit on average).", "In undoped crystals, on 33 energies (of 350 meV per formula unit on average), the differences from the RPA are 3% for r²SCAN+rVV10, 5% for r²SCAN, 9% for PBEsol, 6% for LDA and 4% for HSE06.", "A doped cell's stress-free phases are searched twice, the second time harder. So a lower form may remain.", "Another quasi-random arrangement of the dopants changed 36 energies between phases by 5% on average, and 27 meV per formula unit at most."], "energy_over_the_wurtzite_phase_meV_per_formula_unit": {"layered hexagonal (held flat)": {"r²SCAN+rVV10": 473.3, "r²SCAN": 474.7, "PBEsol": 435.7, "LDA": 445.7, "HSE06": 465.2, "methods_agree_on_the_sign": "yes"}}, "lowest_of_these": {"r²SCAN+rVV10": "wurtzite", "r²SCAN": "wurtzite", "PBEsol": "wurtzite", "LDA": "wurtzite", "HSE06": "wurtzite"}, "changes": {"from": "AlN with Mg on 8.33% of the cation sites and Zr on 8.33% of the cation sites, as a (0001) film at 0% biaxial strain", "the layered hexagonal (held flat) phase's energy over the wurtzite phase's, in meV per formula unit": {"r²SCAN+rVV10": 150.3, "r²SCAN": 146.5, "PBEsol": 148.3, "LDA": 155.0, "HSE06": 147.7, "methods_agree_on_the_sign": "yes"}, "the wurtzite phase's gap, in eV": {"r²SCAN+rVV10": 0.08, "r²SCAN": 0.08, "PBEsol": 0.08, "LDA": 0.08, "HSE06": 0.06, "methods_agree_on_the_sign": "yes"}, "the wurtzite phase's last filled and first empty levels, in eV": {"HSE06": [-0.17, -0.11]}}, "phases": {"wurtzite": {"search": "PET-MAD relaxed 17 starts, of which 17 kept this phase, and r²SCAN+rVV10 refined 1.", "r²SCAN+rVV10": {"a_A": 3.111, "c_A": 5.077, "c_over_a": 1.632, "mean_u": 0.3795, "least_and_most_buckling_of_a_column_A": [0.39, 0.68], "volume_per_cation_site_A3": 21.27, "by_element": {"Al": {"coordination": 4.0, "bond_A": 1.879, "bader_charge_e": 2.5}, "Mg": {"coordination": 4.0, "bond_A": 2.031, "bader_charge_e": 1.69}, "Zr": {"coordination": 4.0, "bond_A": 2.04, "bader_charge_e": 2.28}, "N": {"coordination": 3.9, "bond_A": 1.897, "bader_charge_e": -2.41}}, "mean_stress_in_the_plane_GPa": -8.8}, "r²SCAN": {"a_A": 3.114, "c_A": 5.084}, "PBEsol": {"a_A": 3.119, "c_A": 5.085}, "LDA": {"a_A": 3.095, "c_A": 5.044}, "gap_eV": {"r²SCAN+rVV10": 3.01, "r²SCAN": 3.02, "PBEsol": 2.6, "LDA": 2.59, "HSE06": 3.79}}, "layered hexagonal (held flat)": {"r²SCAN+rVV10": {"a_A": 3.111, "c_A": 4.624, "c_over_a": 1.486, "mean_u": 0.5, "least_and_most_buckling_of_a_column_A": [0.0, 0.0], "volume_per_cation_site_A3": 19.37, "by_element": {"Al": {"coordination": 3.3, "bond_A": 1.791, "bader_charge_e": 2.52}, "Mg": {"coordination": 3.7, "bond_A": 1.94, "bader_charge_e": 1.69}, "Zr": {"coordination": 3.9, "bond_A": 1.99, "bader_charge_e": 2.29}, "N": {"coordination": 3.3, "bond_A": 1.811, "bader_charge_e": -2.43}}, "mean_stress_in_the_plane_GPa": -42.4}, "r²SCAN": {"a_A": 3.114, "c_A": 4.651}, "PBEsol": {"a_A": 3.119, "c_A": 4.599}, "LDA": {"a_A": 3.095, "c_A": 4.545}, "gap_eV": {"r²SCAN+rVV10": 2.1, "r²SCAN": 2.14, "PBEsol": 1.65, "LDA": 1.6, "HSE06": 2.82}, "last_filled_and_first_empty_levels'_shifts_from_the_wurtzite_phase_eV": {"HSE06": [1.3, 0.33]}}}, "r²SCAN+rVV10_structure_of_the_wurtzite_phase": {"cell_A": [[9.332, 0.0, 0.0], [0.0, 10.776, 0.0], [0.0, 0.0, 10.153]], "fractional_positions": {"Al": "0.9992 0.9999 0.9971; 0.1657 0.2466 0.9975; 0.0018 0.1612 0.2502; 0.1646 0.4075 0.2486; 0.9989 0.9985 0.5008; 0.1630 0.2446 0.5011; 0.9997 0.1652 0.7494; 0.1639 0.4118 0.7529; 0.0051 0.5025 0.9939; 0.1597 0.7558 0.9948; 0.0017 0.6730 0.2539; 0.1628 0.9260 0.2510; 0.9966 0.5008 0.5093; 0.1611 0.7585 0.5045; 0.0005 0.6684 0.7493; 0.1651 0.9195 0.7497; 0.3327 0.0003 0.9959; 0.5015 0.2480 0.9988; 0.3318 0.1680 0.2487; 0.5017 0.4026 0.2476; 0.5033 0.2426 0.5007; 0.3342 0.1634 0.7493; 0.3324 0.4920 0.0007; 0.4998 0.7556 0.9893; 0.5006 0.9301 0.2539; 0.5024 0.7586 0.5113; 0.4985 0.9197 0.7502; 0.8323 0.2460 0.9916; 0.6664 0.1590 0.2522; 0.6691 0.9977 0.5010; 0.8334 0.2449 0.5068; 0.6649 0.1650 0.7488; 0.8347 0.4160 0.7540; 0.6635 0.4994 0.9905; 0.8381 0.7533 0.9917; 0.8370 0.9235 0.2521; 0.6720 0.4980 0.5145; 0.8370 0.7524 0.5088; 0.6691 0.6693 0.7505; 0.8353 0.9180 0.7503", "Mg": "0.3325 0.0028 0.4996; 0.5016 0.4096 0.7548; 0.3305 0.6699 0.7591; 0.6671 0.0003 0.9971", "Zr": "0.3270 0.6707 0.2290; 0.3333 0.4952 0.4981; 0.8384 0.4123 0.2474; 0.6682 0.6758 0.2519", "N": "0.9991 0.0025 0.1858; 0.1618 0.2470 0.1859; 0.9968 0.1648 0.4377; 0.1470 0.4103 0.4338; 0.9988 0.0025 0.6870; 0.1648 0.2480 0.6887; 0.0002 0.1661 0.9367; 0.1658 0.4133 0.9406; 0.0154 0.5100 0.1838; 0.1494 0.7640 0.1831; 0.9985 0.6639 0.4402; 0.1543 0.9148 0.4326; 0.0005 0.4995 0.6944; 0.1552 0.7569 0.6873; 0.0011 0.6656 0.9364; 0.1650 0.9190 0.9390; 0.3311 0.0027 0.1891; 0.5036 0.2417 0.1883; 0.3318 0.1831 0.4316; 0.5208 0.4103 0.4347; 0.3305 0.9992 0.6991; 0.4994 0.2365 0.6824; 0.3328 0.1682 0.9401; 0.4982 0.4155 0.9543; 0.3336 0.4815 0.1969; 0.5018 0.7699 0.1779; 0.3337 0.6802 0.4384; 0.5113 0.9128 0.4358; 0.3221 0.4944 0.6911; 0.5094 0.7545 0.6925; 0.3293 0.6634 0.9732; 0.4892 0.9143 0.9338; 0.6702 0.9982 0.1993; 0.8339 0.2365 0.1829; 0.6713 0.1647 0.4392; 0.8343 0.4147 0.4506; 0.6697 0.9992 0.6890; 0.8343 0.2506 0.6919; 0.6660 0.1776 0.9321; 0.8366 0.4178 0.9470; 0.6565 0.4975 0.1820; 0.8461 0.7576 0.1833; 0.6684 0.6646 0.4540; 0.8350 0.9136 0.4400; 0.6774 0.5044 0.6958; 0.8354 0.7508 0.6923; 0.6681 0.6679 0.9434; 0.8449 0.9127 0.9334"}}, "run_times": ["one phase's search with PET-MAD, and its r²SCAN+rVV10 relaxations in our DFT code (96 atoms): 162 s on 4 vCPUs (AMD EPYC).", "one phase's search with PET-MAD, and its r²SCAN+rVV10 relaxations in our DFT code (96 atoms): 140 s on 8 vCPUs (AMD EPYC).", "one phase's r²SCAN+rVV10 relaxations in our DFT code as a clamped film, with starts and steps from PET-MAD (96 atoms): 135 s on 8 vCPUs (Intel Xeon).", "one route's r²SCAN+rVV10 relaxations and elastic bands in our DFT code, with starts and steps from PET-MAD (96 atoms): 654 s on 8 vCPUs (AMD EPYC 9755).", "r²SCAN+rVV10 single points in our DFT code, with a search for lower electronic states and Bader charges (96 atoms): 384 s on 8 vCPUs (AMD EPYC 9755).", "the phases, bands and saddle relaxed again in r²SCAN, in our DFT code, with steps from PET-MAD (96 atoms): 378 s on 8 vCPUs (AMD EPYC 9755).", "r²SCAN single points in our DFT code, with a search for lower electronic states (96 atoms): 229 s on 8 vCPUs (AMD EPYC 9755).", "the phases, bands and saddle relaxed again in PBEsol, in our DFT code, with steps from PET-MAD (96 atoms): 403 s on 8 vCPUs (AMD EPYC 9755).", "PBEsol single points in our DFT code, with a search for lower electronic states (96 atoms): 49 s on 8 vCPUs (AMD EPYC 9755).", "the phases, bands and saddle relaxed again in LDA, in our DFT code, with steps from PET-MAD (96 atoms): 335 s on 8 vCPUs (AMD EPYC 9755).", "LDA single points in our DFT code, with a search for lower electronic states (96 atoms): 45 s on 8 vCPUs (AMD EPYC 9755).", "HSE06 single points in our DFT code, with a search for lower electronic states (96 atoms): 24 s on one H100."]}